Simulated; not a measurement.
{"formula": "MgS", "space_group": "F-43m", "property": "the gap, split-off energies, and Rashba and valley splittings of an insulator", "method": {"name": "a study of the band edges with spin–orbit coupling, starting from the crystal as relaxed in r²SCAN", "program": "dft", "settings": {"functional": "r2SCAN"}, "run_in": "r²SCAN with spin–orbit coupling", "as_run": ["The DFT code calculated the crystal again in r²SCAN with spin–orbit coupling, self-consistently and with no atom moved."], "in_general": "The DFT code finds the band edges self-consistently with spin–orbit coupling, on the ground state's structure. A Rashba or other linear coefficient is half the slope at which the spins' branches part, from where time reversal joins them. In r²SCAN, split-off energies lie typically 5% under the measurements in Carrier and Wei (arXiv:cond-mat/0403409). One giant Rashba splitting matches Sakano's photoemission (arXiv:1205.3005). The gaps are too narrow. The DFT code gives the levels and spins. Our own scripts take their differences and slopes, and take the crystal field out of a split-off energy by Hopfield's model."}, "notes": ["The DFT code calculated the crystal again in r²SCAN with spin–orbit coupling, self-consistently and with no atom moved."], "values": {"band_gap_with_spin–orbit_coupling_in_r²SCAN_in_eV": 4.11, "split-off_energy_of_the_valence_edge_in_r²SCAN_in_eV": 0.082, "spin_splitting_at_the_valence_edge_in_r²SCAN_in_meV": 0, "linear_coefficient_of_the_valence_edge's_spin_splitting_in_r²SCAN_in_eV_Å": null, "share_of_Rashba's_pattern_in_the_valence_edge's_spins_in_r²SCAN_in_%": null, "share_of_the_valence_edge's_spins_on_one_axis_in_r²SCAN_in_%": null, "overall_share_of_the_valence_edge's_spins_on_one_axis_in_r²SCAN_in_%": null, "split-off_energy_of_the_conduction_edge_in_r²SCAN_in_eV": null, "spin_splitting_at_the_conduction_edge_in_r²SCAN_in_meV": 0, "linear_coefficient_of_the_conduction_edge's_spin_splitting_in_r²SCAN_in_eV_Å": 0, "share_of_Rashba's_pattern_in_the_conduction_edge's_spins_in_r²SCAN_in_%": 0, "share_of_the_conduction_edge's_spins_on_one_axis_in_r²SCAN_in_%": null, "overall_share_of_the_conduction_edge's_spins_on_one_axis_in_r²SCAN_in_%": null, "valley_splitting_of_the_valence_edge_in_r²SCAN_in_meV": 0}, "structure": {"cell": {"a": 5.663}, "sites": [["Mg", "4a", 0, 0, 0], ["S", "4c", 0.25, 0.25, 0.25]], "relaxed_in": "r²SCAN", "starting_structure": "a calculated one from the Open Quantum Materials Database"}, "notes_on_the_results": {"notes": ["Band gap with the coupling: 4.11 eV, direct, at Γ, against 4.14 eV without it.", "Without the coupling, the valence edge at Γ is a threefold level. With it, the edge there is fourfold, counting spins, and a twofold level lies 82 meV lower, which is the split-off energy.", "Without the coupling, the conduction edge isn't a threefold level that lies clear of the other bands, so it gets no split-off energy.", "Spins at the valence edge: the band's two branches lie within 1 meV of each other. At Γ the level is fourfold, or nearly, so no one linear coefficient describes it.", "Spins at the conduction edge: the band's two branches lie within 1 meV of each other. Near Γ they have no splitting that is linear in k, or one with a coefficient under 0.05 eV Å."]}, "run_times": {"this_calculation": ["r²SCAN+SOC single point with band energies (2 atoms, 6×6×6 k-mesh, with a search for the band edges over many further k-points): 5 s on 4 vCPUs (AMD EPYC)."]}}